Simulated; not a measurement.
{"formula": "Cu2ZnGeS4", "space_group": "I-4", "property": "relaxed structure and ground state", "method": {"name": "vdW-DF3-opt2", "program": "VASP 6.6.1", "in_general": "The crystal is relaxed with density functional theory in VASP, a plane-wave PAW code, using vdW-DF3-opt2, a nonlocal van der Waals functional, with spin. DFT starts from a learned potential's guess (PET-MAD or PET-OMat) where that lies near the starting structure, and from the starting structure too where the guess goes far. A few collinear magnetic orders are tried wherever a moment survives, and the relaxation keeps the starting symmetry unless such an order lowers it. All this is at 0 K, for perfectly ordered crystals, without zero-point energy, spin–orbit coupling or a Hubbard U. VASP gives the energies, forces and stresses, and our own optimiser moves the atoms and the cell, with the stress corrected for the finite cutoff."}, "structure": {"cell": {"a": 5.322, "c": 10.564}, "sites": [["Cu", "2a", 0, 0, 0], ["Cu", "2c", 0, 0.5, 0.25], ["Zn", "2b", 0, 0, 0.5], ["Ge", "2d", 0, 0.5, 0.75], ["S", "8g", 0.2437, 0.248, 0.8735]], "relaxed_in": "vdW-DF3-opt2", "starting_structure": "a calculated one from the Materials Cloud three-dimensional crystals database, as copied in the data set Massive Atomic Diversity", "before_relaxation": {"space_group": "I-4", "cell": {"a": 5.267, "c": 10.484}, "sites": [["Cu", "2a", 0, 0, 0], ["Cu", "2c", 0, 0.5, 0.25], ["Zn", "2b", 0, 0, 0.5], ["Ge", "2d", 0, 0.5, 0.75], ["S", "8g", 0.2442, 0.2461, 0.8736]]}}, "values": {"volume_Å3_per_atom": 18.7, "density_g_per_cm3": 4.37, "formation_energy_eV_per_atom": -0.501, "band_gap_eV": 0.53, "least_direct_gap_eV": 0.53, "magnetic_order": "none"}, "notes_on_the_results": {"notes": ["Relaxed Cu₂ZnGeS₄: space group I-4, 8 atoms in the primitive cell, 18.70 Å³ per atom, 4.37 g/cm³", "Neighbours: Cu1 has 4 S at 2.28 Å [CuS₄ tetrahedron]. Cu2 has 4 S at 2.30 Å [CuS₄ tetrahedron]. Zn has 4 S at 2.33 Å [ZnS₄ tetrahedron]. Ge has 4 S at 2.28 Å [GeS₄ tetrahedron]. S has 1 Ge at 2.28 Å, 2 Cu at 2.28 and 2.30 Å and 1 Zn at 2.33 Å. The shortest Cu–Cu distance is 3.75 Å, Cu–Zn 3.75 Å, Cu–Ge 3.75 Å and Zn–Ge 3.75 Å.", "Formation energy: −0.501 eV per atom, from fcc Cu (space group Fm-3m), hcp Zn (space group P6_3/mmc), Ge (space group Fd-3m) and orthorhombic S₈ (space group Fddd).", "Magnetism: no moments survive from a start with parallel spins.", "Band gap (vdW-DF3-opt2): 0.53 eV, direct, at Γ."]}, "run_times": {"this_calculation": ["VASP, vdW-DF3-opt2 single point, 2 runs (8 atoms): 41 s (32 k-points, spin-polarised, light settings) and 48 s (128 k-points) on 16 vCPUs.", "The learned potential PET-OMat, finite-difference Hessian to precondition DFT's relaxation (8 atoms): 10 s on 4 vCPUs (AMD EPYC).", "VASP, vdW-DF3-opt2 relaxation (8 atoms, 75 k-points, 3 steps): 86 s on 16 vCPUs (Intel Xeon).", "VASP, vdW-DF3-opt2 single point with band energies (8 atoms, 128 k-points, bands at 129 k-points): 83 s on 16 vCPUs (Intel Xeon).", "Together these used 69 vCPU-minutes."]}}